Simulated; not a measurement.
{"formula": "Ca8N4S", "space_group": "F-43m", "property": "infrared spectrum", "method": {"name": "r²SCAN, from the harmonic vibrations at Γ and the Born charges", "program": "dft", "known_error": "In our tests of r²SCAN on 200 measured infrared and Raman lines of 41 crystals, half of the frequencies were within 1.6% and nine in ten within 7%, soft ones worst, but no intensity was compared with a measurement."}, "notes": ["By symmetry, the optical modes are 3A1 + 3E, seen in Raman spectra alone; 6T2, seen in both Raman and infrared spectra; and 3T1, seen in neither.", "Only a few kinds of bond are examined in naming a mode's motion, so it may also stretch others.", "The lines are at their harmonic, transverse frequencies. Stability away from Γ wasn't calculated. Intensities are areas, averaged over directions and for a mole of the formula as it's written. A relative one has the largest as 100, and is null where symmetry forbids the line. Only the main shares of the kinetic energy are given."], "structure": {"cell": {"a": 10.53}, "sites": [["Ca", "16e", 0.1445, 0.1445, 0.1445], ["Ca", "16e", 0.6082, 0.6082, 0.6082], ["N", "16e", 0.376, 0.376, 0.376], ["S", "4a", 0, 0, 0]], "relaxed_in": "r²SCAN", "starting_structure": "a calculated one from the Alexandria database"}, "values": {"infrared_active_lines": 6, "strongest_line_cm-1": 326, "its_intensity_km_per_mol": 8647, "total_intensity_km_per_mol": 12076, "highest_polar_longitudinal_frequency_cm-1": 468, "lines": [{"frequency_cm-1": 126, "symmetry": "T2", "relative_intensity": 5, "raman_active": true, "kinetic_energy": "Ca 52%, S 46%"}, {"frequency_cm-1": 137, "symmetry": "T1", "relative_intensity": null, "raman_active": false, "kinetic_energy": "Ca 98%"}, {"frequency_cm-1": 143, "symmetry": "T1", "relative_intensity": null, "raman_active": false, "kinetic_energy": "Ca 91%"}, {"frequency_cm-1": 166, "symmetry": "E", "relative_intensity": null, "raman_active": true, "kinetic_energy": "Ca 100%"}, {"frequency_cm-1": 182, "symmetry": "T2", "relative_intensity": 0, "raman_active": true, "kinetic_energy": "Ca 95%"}, {"frequency_cm-1": 233, "symmetry": "E", "relative_intensity": null, "raman_active": true, "kinetic_energy": "Ca 93%"}, {"frequency_cm-1": 265, "symmetry": "T2", "relative_intensity": 4, "raman_active": true, "kinetic_energy": "Ca 93%"}, {"frequency_cm-1": 273, "symmetry": "T1", "relative_intensity": null, "raman_active": false, "kinetic_energy": "N 89%", "motion": "stretches Ca–N"}, {"frequency_cm-1": 292, "symmetry": "A1", "relative_intensity": null, "raman_active": true, "kinetic_energy": "Ca 100%"}, {"frequency_cm-1": 320, "symmetry": "T2", "relative_intensity": 8, "raman_active": true, "kinetic_energy": "Ca 52%, S 29%, N 19%"}, {"frequency_cm-1": 326, "symmetry": "T2", "relative_intensity": 100, "raman_active": true, "kinetic_energy": "N 67%, Ca 24%", "motion": "stretches Ca–N"}, {"frequency_cm-1": 336, "symmetry": "E", "relative_intensity": null, "raman_active": true, "kinetic_energy": "N 93%", "motion": "stretches Ca–N"}, {"frequency_cm-1": 358, "symmetry": "A1", "relative_intensity": null, "raman_active": true, "kinetic_energy": "Ca 100%"}, {"frequency_cm-1": 419, "symmetry": "T2", "relative_intensity": 22, "raman_active": true, "kinetic_energy": "N 94%", "motion": "stretches Ca–N"}, {"frequency_cm-1": 489, "symmetry": "A1", "relative_intensity": null, "raman_active": true, "kinetic_energy": "N 100%", "motion": "stretches Ca–N"}]}, "ground_state": {"method": "r²SCAN", "program": "dft", "energy_above_hull_meV_per_atom": 55, "magnetic_order": "none"}, "notes_on_the_results": {"notes": ["The Born charges, as means over directions and each element's atoms, are 2.00 for Ca, −3.22 for N and −3.13 for S. A line's dipole needn't follow from the mean Born charges, since their principal values run from 1.30 to 2.69 for Ca. A flat surface's strongest phonon polariton, at which the permittivity is −1, lies at 459 cm⁻¹, and most of its motion is that of lines of higher frequency than the one at 326 cm⁻¹.", "The remaining notes are on the crystal's structure and ground state.", "At its size, the gap in r²SCAN is typically 20 to 40% too narrow, by our tests, and can be under half the real one."]}, "run_times": {"this_property": ["r²SCAN DFPT Γ-point phonons, permittivity and Born charges with their ground state (13 atoms, 5×5×5 k-mesh, further k-points of its own for the field's response): 31 s on 16 vCPUs (AMD EPYC)."]}}